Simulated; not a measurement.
{"material": "amorphous MgO on AlGaAs₂", "family": "amorphous insulators on silicon, germanium and other cubic channels", "design": {"channel": "AlGaAs2", "host": "Mg", "guest": null, "share": 0.1, "nitrogen": 0}, "what": "band alignment of amorphous MgO and AlGaAs₂(001), as the mean of 10 stacks", "method": "A stack is periodic, with two abrupt interfaces on AlGaAs₂(001), and has no native oxide, interlayer, hydrogen or fixed charge. Both of the channel's faces end in Al and Ga. The insulator has just enough extra anions to take the electrons of the faces' cut bonds. The channel is an unstrained, ordered cell of eight atoms, and not a random alloy. The insulator was melted and quenched between the faces by the learned potential PET-MAD, with every mass set to 25 u, under restraints that keep the channel whole, its back bonds free of anions, the anions apart and the film unpolarised. Then r²SCAN relaxed it for up to about eight steps at one k-point, with the channel's inner planes held, and lined up the two sides by the potentials at their atoms. The insulator's edges are medians over 6 cells of the glass alone, which PET-MAD quenched and r²SCAN relaxed. They are from PBE0 with 1/ε∞ of exact exchange, in one snapshot of PET-MAD's zero-point and 300 K vibrations. The channel's edges are HSE06's at r²SCAN's lattice, with the valence edge raised as spin–orbit coupling raises r²SCAN's. The code is our DFT code, but for the channel's lattice and spin–orbit shift and the glass's ε∞, which are VASP's. The optical permittivity is from r²SCAN in VASP.", "check_against_measurements": {"summary": "This method failed its check, against internal photoemission from one group on 12 channels and photoemission from seven groups on silicon. Between channels, a change in the insulator's conduction edge over the channel's valence edge was 0.68 eV off (root mean square), where 0.5 was allowed and predicting no change gives 0.70. A change of insulator was 0.69 eV off for electrons, against 0.64, and 0.87 for holes, against 0.92. Without silica, both were about twice as far off as predicting no change. Against internal photoemission, the conduction edges of insulators other than silica lay 0.5 eV too low on silicon, on average, and 0.5 eV too high on germanium. Barriers for holes were 0.7 eV too high on average, and Al₂O₃'s and HfO₂'s on silicon 0.9 to 2.3 eV too high. Nine of the alloy channels weren't compared, SiGe among them. The channel's gap, which the barrier for electrons subtracts, is unchecked, as are the density, the permittivity and the bonds.", "properties": {}}, "caveats": ["The potential feels no long-range field, and it sets where the ions near the interface end up, and so the interface's dipole. Melting eight pairs again in r²SCAN moved their mean barriers by up to 0.7 eV, and the standard errors leave that out.", "A stack has a gap if r²SCAN gives it over 0.3 eV at its one k-point. The others are averaged in, and the mean is unsound if they are the majority.", "By our own rule, a cell is partly crystallised if its cations' strongest Bragg peak is over half a perfect crystal's. Glassy ones have 0.15 to 0.4 of it, and some lie between.", "The hybrid's gaps of these glasses can miss those of real films by about 2 eV either way. Silica's is 9.9 eV against a measured 8.9 (Afanas'ev and Stesmans, 2000)."], "percent_of_stacks_with_a_gap": 100.0, "channel_gap_ev": 1.736, "values": {"electron_barrier_ev": 0.803, "hole_barrier_ev": 3.122, "insulator_gap_ev": 5.66, "density_g_cm3": 2.906, "optical_permittivity": 2.899}, "standard_errors_of_sampling": {"electron_barrier_ev": 0.101, "hole_barrier_ev": 0.092, "insulator_gap_ev": 0.04, "density_g_cm3": 0.02, "optical_permittivity": 0.012}, "standard_deviation_between_stacks_ev": 0.265, "with_the_glass_edges_from": {"r2scan": {"electron_barrier_ev": 0.204, "hole_barrier_ev": 1.435}, "hse06": {"electron_barrier_ev": 0.331, "hole_barrier_ev": 2.248}, "dielectric_dependent_pbe0_at_rest": {"electron_barrier_ev": 0.922, "hole_barrier_ev": 3.289}}, "partly_crystallised_but_counted_with_the_rest": {"stacks": "0 of 10", "cells_of_the_glass": "0 of 6"}, "definitions": "The barrier for holes is the channel's valence edge less the insulator's, and that for electrons is the insulator's conduction edge less the channel's. By our own rule, the glass's valence edge passes over one filled level for every 20 anions, which in oxides usually puts it 0.2 to 0.7 eV under the highest, and with nitrogen can put it further. Its conduction edge passes over up to as many empty levels that are spread over fewer than ten atoms.", "run_times": ["r²SCAN and HSE06 on the channel's crystal in our DFT code (8 atoms): 41 s on 16 vCPUs (AMD EPYC).", "melt, quench and vibrations of the glass with PET-MAD, 6 runs (132 atoms): 2,167 to 2,276 s each on 4 vCPUs (AMD EPYC).", "r²SCAN relaxation of the glass in our DFT code, 6 runs (132 atoms): 111 to 925 s each on 16 vCPUs (AMD EPYC, Intel Xeon).", "levels of the glass in our DFT code, once with HSE06 and twice with dielectric-dependent PBE0, 6 runs (132 atoms): 323 to 548 s each on 16 vCPUs (AMD EPYC).", "melt and quench of the insulator on the channel with PET-MAD, 10 runs (266 atoms): 549 to 1,612 s each on 16 vCPUs (AMD EPYC, Intel Xeon).", "r²SCAN relaxation of the stack in our DFT code, 10 runs (266 atoms): 168 to 747 s each on 16 vCPUs (AMD EPYC, Intel Xeon)."]}